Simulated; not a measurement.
{"formula": "Ni12Pt3Zn", "space_group": "P4/mmm", "property": "Bader charges", "method": {"name": "r²SCAN, with Bader's analysis of the density", "program": "our DFT code", "known_error": "In our tests on over 100 crystals, our DFT code's and VASP's mean charges of an element differed by 0.01 e in the median, and by about 0.3 e at most, in perchlorates, where our DFT code's match a calculation with all the electrons."}, "notes": ["Sites are numbered by element in the order of the structure's list, and are given only where an element's atoms differ by 0.05 e or more.", "A Bader charge is not an oxidation state: in a salt it's usually smaller, and in an alloy it also counts how the atoms share the space.", "Our own script averages the atoms' charges, and gives any maximum of the density on a bond between two like atoms of a non-metal or metalloid to those atoms.", "Electrons between the atoms, as in an electride, count as an atom's unless the density has a maximum there.", "The values leave out spin–orbit coupling.", "The remaining notes are on the crystal's structure and ground state.", "r²SCAN can give a metal moments that are too large, or that the real one lacks, and can choose the wrong order."], "structure": {"cell": {"a": 3.61, "c": 14.312}, "sites": [["Ni", "1a", 0, 0, 0], ["Ni", "1b", 0, 0, 0.5], ["Ni", "2g", 0, 0, 0.2541], ["Ni", "4i", 0, 0.5, 0.1274], ["Ni", "4i", 0, 0.5, 0.38], ["Pt", "1c", 0.5, 0.5, 0], ["Pt", "2h", 0.5, 0.5, 0.2534], ["Zn", "1d", 0.5, 0.5, 0.5]], "relaxed_in": "r²SCAN", "starting_structure": "a calculated one from the Alexandria database"}, "values": {"mean_charges_e": {"Ni": 0.15, "Pt": -0.68, "Zn": 0.3}, "charges_of_unlike_sites_e": {"Ni1": 0.24, "Ni2": -0.07, "Ni3": 0.22, "Ni4": 0.24, "Ni5": 0.05}, "mean_basin_volumes_Å3": {"Ni": 10.5, "Pt": 16.6, "Zn": 10.6}}, "ground_state": {"method": "r²SCAN", "program": "our DFT code", "energy_above_hull_meV_per_atom": 30, "magnetic_order": "ferromagnetic"}, "run_times": {"this_property": ["Our DFT code, r²SCAN single point with Bader charges (16 atoms, 1,176 k-points, spin-polarised): 64 s on 16 vCPUs (AMD EPYC)."]}}